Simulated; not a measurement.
{"formula": "Li2MnAlO4", "space_group": "P2_1/c", "property": "electric field gradients and quadrupole couplings", "method": {"name": "r²SCAN+U (U = 1.7 eV on Mn)", "program": "dft", "known_error": "In our tests on 74 crystals, none a known magnet or with a U, 83 quadrupole couplings lay typically 10% from the measured ones, but small ones can be far off, and in four salts with nearly degenerate d orbitals Fe's Mössbauer splittings were mostly 1.6 to 3 times too large."}, "notes": ["The gradients are for atoms at rest. Vzz is the tensor's principal value of largest size. A coupling is the size of eQVzz/h, for the isotope's tabulated quadrupole moment Q (Stone, IAEA, INDC(NDS)-0833, 2021). A site's number counts its element's sites in the structure's order.", "The gradients are those of the magnetic state, whose order, uneven filling of the orbitals or slight distortion can give a site a gradient or an asymmetry that the structure's symmetry forbids. Where it makes a site's atoms differ, the largest is given. An NQR line leaves out the hyperfine field of that order, which would split it.", "The remaining notes are on the crystal's structure and ground state.", "In our tests on oxides, the gap in r²SCAN with a U missed measured ones by 0.5 eV on average, and was about as often too wide as too narrow.", "r²SCAN+U can choose the wrong magnetic order, or give one to a crystal that really has none."], "caution": "Some of these results are doubtful; see the notes after them.", "values": {"sites": {"Li1": {"Vzz_1e21_V_per_m2": 0.156, "asymmetry": 0.96, "isotope": "7Li", "quadrupole_coupling_size_MHz": 0.151, "highest_NQR_line_MHz": 0.086}, "Li2": {"Vzz_1e21_V_per_m2": 0.133, "asymmetry": 0.26, "isotope": "7Li", "quadrupole_coupling_size_MHz": 0.128, "highest_NQR_line_MHz": 0.065}, "Mn": {"Vzz_1e21_V_per_m2": 6.82, "asymmetry": 0.21, "isotope": "55Mn", "quadrupole_coupling_size_MHz": 54.4, "highest_NQR_line_MHz": 16.2}, "Al": {"Vzz_1e21_V_per_m2": -1.78, "asymmetry": 0.6, "Vzz_axis": "at 19° to its shortest bond (to O)", "isotope": "27Al", "quadrupole_coupling_size_MHz": 6.31, "highest_NQR_line_MHz": 1.78}, "O1": {"Vzz_1e21_V_per_m2": 5.13, "asymmetry": 0.41, "isotope": "17O", "quadrupole_coupling_size_MHz": 3.18, "highest_NQR_line_MHz": 0.924}, "O2": {"Vzz_1e21_V_per_m2": 4.54, "asymmetry": 0.85, "isotope": "17O", "quadrupole_coupling_size_MHz": 2.81, "highest_NQR_line_MHz": 0.761}, "O3": {"Vzz_1e21_V_per_m2": 5.21, "asymmetry": 0.89, "isotope": "17O", "quadrupole_coupling_size_MHz": 3.23, "highest_NQR_line_MHz": 0.87}, "O4": {"Vzz_1e21_V_per_m2": 4.04, "asymmetry": 0.51, "isotope": "17O", "quadrupole_coupling_size_MHz": 2.5, "highest_NQR_line_MHz": 0.717}}}, "structure": {"cell": {"a": 5.226, "b": 5.869, "c": 10.912, "beta": 110.61}, "sites": [["Li", "4e", 0.0621, 0.1569, 0.1958], ["Li", "4e", 0.3069, 0.1544, 0.9309], ["Mn", "4e", 0.4386, 0.6802, 0.8161], ["Al", "4e", 0.1885, 0.6726, 0.0574], ["O", "4e", 0.0953, 0.6853, 0.6825], ["O", "4e", 0.1888, 0.1408, 0.558], ["O", "4e", 0.2974, 0.6814, 0.4422], ["O", "4e", 0.4485, 0.1647, 0.315]], "relaxed_in": "r²SCAN+U (U = 1.7 eV on Mn)", "starting_structure": "a calculated one from the Materials Project"}, "ground_state": {"method": "r²SCAN+U", "program": "dft", "energy_above_hull_meV_per_atom": 61, "magnetic_order": "antiferromagnetic"}, "notes_on_the_results": {"notes": ["By Löwdin's projections, Al's p orbital along the axis of Vzz holds 0.45 electrons, and the two across it 0.44 each on average. These counts move charge from anions to cations, so they compare only between sites with like neighbours, and to about 0.03 electron. In our tests an imbalance of under 0.2 electron followed the gradient poorly.", "Where the asymmetry is near 1, Vzz's sign and axis say little.", "The remaining notes are on the crystal's structure and ground state.", "The electrons with a U may settle in several states, and this is the lowest that a search found in this cell."]}, "run_times": {"this_property": ["r²SCAN+U single point with electric field gradients (32 atoms, 120 k-points, spin-polarised): 1.9 min on 16 vCPUs (Intel Xeon).", "r²SCAN+U single point (32 atoms, 120 k-points, spin-polarised): 98 s on 16 vCPUs (Intel Xeon).", "Together these used 57 vCPU-minutes."]}}